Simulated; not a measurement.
{"formula": "MgHf3N4", "space_group": "Pm-3m", "property": "orbital make-up of the electronic states", "method": {"name": "r²SCAN, with Löwdin's projections of the states", "program": "our DFT code", "known_error": "In our tests on 61 crystals, our DFT code and VASP agreed within 0.05 eV on a centre and 1 point on a share nine times in ten, but another choice of orbitals often changes a share by 10 to 60% of itself, and typically moves a centre by 0.1 eV, or by 0.3 for an early metal's d and 0.7 for a metal's p."}, "notes": ["Our DFT code projects the states on free atoms' orbitals, made orthogonal by Löwdin's method, and our own script averages over energy, so counts and shares are approximate.", "A shell's centre is the mean energy of the middle 80% of its filled states, over all its element's atoms, and its marks are the means around their 10% and 90% points. Its count includes its share of the bonds, so a formally empty shell has one too.", "What a shell has below the lowest energy that is counted, as in the 2s bands of N, O and F, is left out, so its count can be short.", "Energies are from the Fermi level, and states are counted down to −12 eV. A shell may have gaps between its marks, so its centre is a mean and needn't be a level. Weight in a distant band can pull a mark far out, and the centre too.", "Densities of states are of both spins, and are converged to about 5%, except beside narrow peaks and in dips. Those at the Fermi level are averaged over about 0.1 eV, so beside a steep edge they take in its tail.", "The rest of the states lies in shells that aren't named, such as most elements' outer s, or in no orbital, as between the atoms. Most metals' empty p shells aren't projected on, so their neighbours' counts and shares take in part of that weight.", "These states are calculated without spin–orbit coupling, which would split Hf 5d."], "structure": {"cell": {"a": 4.486}, "sites": [["Mg", "1a", 0, 0, 0], ["Hf", "3c", 0, 0.5, 0.5], ["N", "1b", 0.5, 0.5, 0.5], ["N", "3d", 0.5, 0, 0]], "relaxed_in": "r²SCAN", "starting_structure": "a calculated one from the Alexandria database"}, "values": {"filled_shells": {"Hf 5d": {"electrons_per_atom": 2.3, "centre_eV": -4.96, "lower_mark_eV": -7.5, "upper_mark_eV": -0.9}, "N 2p": {"electrons_per_atom": 4.3, "centre_eV": -5.29, "lower_mark_eV": -7.3, "upper_mark_eV": -3.5}}, "states_at_the_fermi_level_per_eV_per_atom": 0.14, "mean_states_per_eV_per_atom_in_ranges_from_the_fermi_level": {"−1.5 to 0 eV": 0.12, "−0.3 to 0 eV": 0.14, "0 to 0.3 eV": 0.16, "0 to 1.5 eV": 0.22}, "shares_at_the_fermi_level_percent": {"Hf 5d": 74, "N 2p": 22, "the rest": 5}, "states_at_the_fermi_level_per_eV_per_atom_of_its_element": {"Hf 5d": 0.28, "N 2p": 0.062}}, "ground_state": {"method": "r²SCAN", "program": "our DFT code", "energy_above_hull_meV_per_atom": 0, "magnetic_order": "none"}, "notes_on_the_results": {"notes": ["Within 1.5 eV of the Fermi level the density of states, per eV and atom and averaged over about 0.1 eV, is highest (0.36) at the upper end of that range. Within 1.5 eV of the Fermi level it is lowest (0.092) at the lower end of that range."]}, "run_times": {"this_property": ["Our DFT code, r²SCAN single point with density of states (8 atoms, 8×8×8 k-mesh, 15×15×15 k-mesh for the density of states): 19 s on 4 vCPUs (AMD EPYC)."]}}